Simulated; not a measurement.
{"formula": "Cs2Ni3S4", "space_group": "P6_3/mmc", "property": "point defect", "of": {"defect": "Pm on Ni's site"}, "method": {"name": "HSE06 supercell at one k-point, with the atoms held where r²SCAN+rVV10 left them after a search in PBEsol, and corrected for its size, with the 4f electrons of Pm held in the core, as many as Pm³⁺ has, with a higher spin's energy counted from its closed shell's by a second code", "program": "VASP 6.6.1, with our DFT code for the band gap and the permittivities, our DFT code for the step to the valence-band top, our DFT code for the energy of a higher spin against its closed shell, and pydefect 0.10.1 for the correction", "known_error": "This sort of defect wasn't checked systematically, but donors' levels deeper than 0.1 eV were 0.3 eV from measured ones on average, and anion vacancies' 0.5 eV; any level at which the 4f shell of Pm gains or loses an electron is missing, and so is any charge that needs one. Any check of this hybrid's levels against measurement, here or in the notes, used r²SCAN's step from the supercell's highest filled level to the valence-band top. None was repeated with the hybrid's own step, which is used here. That step is calculated in our DFT code, and is taken to be the same in VASP. None of those checks against measurement had a state whose energy was counted from its closed shell's by a second code, as one is here."}, "notes": ["Charges from +1 to −1 were calculated, in a supercell of 54 atoms whose images lie 10.1 Å apart. There, at one mean-value k-point, away from Γ, VASP relaxed eleven defect structures with PBEsol, and then, with r²SCAN+rVV10, the best at each charge that the defect held. A relaxation stops, often at its first step in the second functional, once it is predicted to gain under 4 meV more in the first or 8 meV in the second, and that gain is counted. One that runs out of steps may have up to 50 meV left. The size correction (after Kumagai and Oba) uses a static permittivity of 6.4 to 8.9 by axis.", "The 4f electrons of Pm are held in the core, so any band edge, level or trapping that they would bring is left out.", "The remaining notes are on the crystal's structure and ground state.", "The gap in r²SCAN+rVV10 is typically 20 to 30% too narrow, by our tests."], "caution": "Some of these results are doubtful; see the notes after them.", "values": {"host_band_gap_eV": 2.38, "stable_charges": [1, 0, -1], "transition_levels": [{"charges": "+1/0", "above_valence_band_eV": 1.16, "below_conduction_band_eV": 1.22}, {"charges": "0/-1", "above_valence_band_eV": 2.04, "below_conduction_band_eV": 0.34}]}, "structure": {"cell": {"a": 5.81, "c": 14.951}, "sites": [["Cs", "4f", "1/3", "2/3", 0.0877], ["Ni", "6h", 0.8337, 0.6674, 0.25], ["S", "4e", 0, 0, 0.1548], ["S", "4f", "1/3", "2/3", 0.6548]], "relaxed_in": "r²SCAN+rVV10", "starting_structure": "a calculated one from the Materials Project"}, "ground_state": {"method": "r²SCAN+rVV10", "program": "our DFT code", "energy_above_hull_meV_per_atom": 0, "magnetic_order": "none"}, "notes_on_the_results": {"notes": ["VASP then ran HSE06 on three of the defect's structures and on the perfect cell, with the atoms held. Those are the states that were stable in r²SCAN or might become so, and the hybrid hasn't tested any other charge. The valence-band top is the perfect cell's highest level, moved by HSE06's own step from its k-point to the true top, and the gap of 2.4 eV is HSE06's by our DFT code. The step from the perfect cell's highest filled level to the valence-band top is 0.19 eV, by two HSE06 runs in our DFT code on r²SCAN+rVV10's structures: the perfect supercell at its one k-point, and the crystal's own cell on a k-mesh. Having only one k-point shifts that level, usually downwards through the exact exchange, and counting the step from it cancels that error.", "As the Fermi level rises through the gap, the defect's charge goes from +1 to 0, then −1. (+1/0) lies 1.16 eV above the valence-band top and 1.22 eV below the conduction-band bottom. (0/−1) lies 2.04 eV above the valence-band top and 0.34 eV below the conduction-band bottom.", "At a charge of +1, it has 4 S at 2.66 Å and 2 Ni at 2.78 Å, where Ni had 4 S at 2.20 Å and 2 Ni at 2.91 Å, and lies 0.8 Å off the site. At a charge of 0, with one unpaired electron and 80% of the atoms' spin on one Ni, it has 4 S at 2.62 to 2.70 Å and 2 Ni at 2.71 to 2.88 Å, where Ni had 4 S at 2.20 Å and 2 Ni at 2.91 Å, and lies 0.7 Å off the site. At a charge of −1, with two unpaired electrons and 75% of the atoms' spin on two Ni, it has 4 S at 2.65 Å and 2 Ni at 2.75 to 2.84 Å, where Ni had 4 S at 2.20 Å and 2 Ni at 2.91 Å, and lies 0.7 Å off the site.", "Where a closed shell's last filled and first empty orbitals lay close in energy and were at least partly localised, our DFT code relaxed it in r²SCAN+rVV10 both without spin and as a triplet. For the charge of −1, where they lay 0.02 eV apart, the triplet was then relaxed in VASP too, and there it lies 0.15 eV lower than the closed shell, and so takes its place. The same test on that triplet gave a quintet, which lies 0.49 eV higher than the triplet. Our DFT code then ran HSE06 on both spins, each held at its own structure in r²SCAN+rVV10. The higher spin's energy is VASP's for the closed shell plus our DFT code's difference, and its atoms' spins are our DFT code's, by Hirshfeld's partition. In HSE06 the triplet at −1 is 1.39 eV lower than the closed shell, and takes its place. In HSE06 the quintet at −1 is 1.02 eV lower than the closed shell. No state with opposed spins and no net moment was sought.", "Each charge's spin was chosen at a k-point that splits degenerate levels, and in PBEsol unless another came close there or a triplet was run as above, so a higher one may be the true one. Only the nearest neighbours are listed, so longer bonds may be left out.", "Another form of this crystal is 3 meV per atom lower, so this one may be unstable to a distortion that this supercell can't hold."]}, "run_times": {"this_property": ["Our DFT code, r²SCAN single point, 2 runs (18 atoms): 14 s (32 k-points) and 19 s (147 k-points) on 4 vCPUs (AMD EPYC).", "Our DFT code, r²SCAN single point with band energies, 3 runs (18 atoms, 32 k-points): from 10 s (bands at 33 k-points) to 11 s (bands at 42 k-points) on 16 vCPUs (AMD EPYC), summing to 31 s.", "Our DFT code, HSE06 single point with band energies (18 atoms, 50 k-points, bands at 3 k-points): 3.4 min on 16 vCPUs (AMD EPYC).", "Our DFT code, r²SCAN single point with band energies (18 atoms, 50 k-points, bands at 4 k-points): 12 s on 4 vCPUs (AMD EPYC).", "Our DFT code, r²SCAN DFPT Γ-point phonons, permittivity and Born charges with their ground state (18 atoms, 81 k-points, further k-points of its own for the field's response): 85 s on 16 vCPUs (AMD EPYC).", "pydefect, finite-size charge corrections, 17 runs: 2 to 3 s each on 4 vCPUs, summing to 44 s.", "Our DFT code, r²SCAN+rVV10 relaxation of a supercell's atoms, to compare its spins, 4 runs (54 atoms, 1 k-point): from 3.3 min (2 steps) to 15 min (spin-polarised, 1 step) on 4 vCPUs (Intel Xeon), summing to 46 min.", "Our DFT code, HSE06 single point of a supercell, to compare its spins, 3 runs (54 atoms, 1 k-point): from 4.8 min to 8.4 min (spin-polarised) on 4 vCPUs (Intel Xeon), summing to 21 min.", "Our DFT code, HSE06 single point of the perfect supercell for the step to the valence-band top (54 atoms, 1 k-point): 13 s on 16 vCPUs (Intel Xeon).", "Our DFT code, HSE06 single point with band edges for the step to the valence-band top (18 atoms, 50 k-points): 20 s on 16 vCPUs (Intel Xeon).", "Its runs, timed or not, include those on the perfect crystal, and the semilocal search for the defect's structures."]}}